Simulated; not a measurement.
{"property": "core-level binding energies and their shifts (XPS)", "surface": "amorphous Ta₂O₅ with 4.7 OH per nm²", "species": "What this step leaves on the surface.", "step": "First ligand exchange, on amorphous Ta₂O₅ with 4.7 OH per nm²: AlMe₂Cl monomer binds at O–H and loses Me as CH₄", "equation": "O–H* + AlMe₂Cl → O–AlMeCl* + CH₄", "notation": "A star marks what is bound to the surface. Me is methyl. AlMe₂Cl arrives as a monomer. Such compounds can form dimers or chains, and the energies leave out what it takes to part those.", "molecules": ["AlMe₂Cl, chlorodimethylaluminium (DMAC)", "CH₄, methane"], "structure_from": "r²SCAN+rVV10 in our DFT code relaxed it, after a search with a learned potential. In that functional the step's energy is -3.46 eV, where a negative one is downhill. That doesn't show that the step occurs, and the product may have lower forms.", "series": ["Core levels after a step on several surfaces: AlMe₂Cl monomer binds at X–H and loses Me as CH₄, changing the surface", "Core levels after a step on amorphous Ta₂O₅ with 4.7 OH per nm²: a precursor of Al binds at O–H and loses Me as CH₄, changing the rest of the precursor", "Core levels after a step on amorphous Ta₂O₅ with 4.7 OH per nm²: AlMe₂Cl monomer loses one Me after another, the first as it arrives from the gas, changing the number of ligands already lost"], "slab": "The slab was cut from a glass that the learned potential PET-MAD-S 1.6 quenched from the melt, and that r²SCAN+rVV10 relaxed to zero stress. Its lower part is held, and carries three split water molecules. That potential placed the water, and annealed the slab, and r²SCAN+rVV10 then chose among several forms. Here its cell has 66 O, 24 Ta, 14 H, Al, C and Cl in all, on 1.27 nm², which makes 0.79 of the added species per nm². This is one patch of 1.3 nm² of one glass, whose sites differ from each other and from other patches'. The clean face is metastable, as a rearranged form of a slab of 102 atoms lies about 1.0 eV lower in r²SCAN+rVV10.", "definition": "A binding energy is the energy that takes one electron out of that atom's core shell, with the other electrons relaxed and the nuclei held, as in the main line of an X-ray photoelectron spectrum (XPS). It counts from the clean face's vacuum level, with the substrate's own lines held where they are on the clean face, as spectra are aligned in practice. A measured spectrum counts from the sample's Fermi level, and so lies several eV lower, so it's the distances between the lines here, the substrate's included, that compare with one. A shift is this line less the other, so that a positive one is a higher binding energy. Its initial-state part is the change in the depth of the shell's Kohn–Sham level without a hole, and its final-state part is the rest, which is negative where the hole is better screened. Satellites, multiplets and vibrations are left out.", "method": "Plane-wave PAW DFT in VASP 6.6.1, in r²SCAN, HSE06 and PBEsol, all on that one structure, with a cutoff of 450 eV, real-space projectors, Gaussian smearing of 0.05 eV, the Γ point, and the Coulomb kernel cut off across the vacuum. The PAW files are O, Ta_pv, H, Al_GW, C and Cl_GW. Each energy is the difference of two self-consistent total energies, with and without the hole (ΔSCF). The hole is spherical and has no spin, and the rest of the core is frozen. The runs have no spin. The electron leaves the slab. Our own classical correction turns the thin slab, with a hole in every cell, into a thick solid with one hole. It treats the hole as a charge in a layered dielectric (after Komsa and Pasquarello, Phys. Rev. Lett. 110, 095505, 2013), whose permittivity is the slab's own answer to a field in r²SCAN. With a hole the bands' fillings are held, with few or no empty bands, so VASP's warnings of too few bands and of their order are expected. The energy is minimised until a step gains under 3 meV, or for at most 16 steps (twice, if those still gain over 30), in PBEsol from the ground state's orbitals, and then in each other functional from the last one's. That aims at the state which grows out of the ground state, though where the hole pulls an empty level down, electrons can drift into it. Charges are Bader's, from critic2, and count the hole's own. They're only a rough guide to a shift, since a hole makes its atom's basin swell, and the border between two atoms of one element moves easily. So a species' gain of Bader electrons overstates what the hole draws from the slab, most of all where its atom is bonded to the surface. A bond here is a distance within about 0.4 Å of the sum of two covalent radii. For H that is 0.3 Å, so a line's fragment may be named without an H that bridges to the surface.", "scale": "The calculation gives only differences, so each functional is made to match one measured line of each element, which no shift depends on: Al 2p3/2 at 72.7 eV from the Fermi level in aluminium (as given by Preobrajenski et al., 2021), with HSE06 made to match r²SCAN on AlCl3 gas instead; Cl 2p3/2 at 207.39 eV in HCl gas (as given by Beach, 1985); C 1s at 290.84 eV in CH4 gas (as given by Wang and Chong, 2025); O 1s at 539.9 eV in H2O gas (as given by Ozaki et al., 2016); Ta 4f7/2 at 21.6 eV from the Fermi level in tantalum (as given by the X-Ray Data Booklet), with HSE06 made to match r²SCAN on TaCl5 gas instead. ", "known_errors": "Our lab check was on OH, water and small molecules on oxides, half of them on TiO₂. r²SCAN missed 14 measured shifts between two lines of one element in one sample by 0.30 eV on average, or 11% of their mean size (HSE06 by 0.31 eV and PBEsol by 0.29 eV), and by 1.1 at most, and had the right sign in 14 of the 14 of 0.2 eV or more. It missed 4 distances between lines of unlike elements by 0.34 eV on average, or 0.16% (HSE06 by 0.26 eV and PBEsol by 0.53 eV), and by 0.5 at most. That met our own marks. It had no case like this one, with such a species on this sort of substrate, so these values' errors may be larger. The scale of Al and Ta is set in a metallic crystal, and carries over to other materials less well. On such scales r²SCAN's binding energies of gases were off from measurements by -0.1 to +0.1 eV for Sn, -1.2 to -0.3 eV for Ti, -1.1 to -0.3 eV for Cr, +0.3 to +0.4 eV for Fe and +0.2 to +0.9 eV for Co (at most 0.3%), and no other element was tested. A distance between such a line and another element's has that error too, and shifts between like compounds should be surer. On the molecules by which we chose the PAW files, r²SCAN's shifts differed on average from those of all-electron PySCF, whose whole core relaxes, by 0.15 eV for Al (6%; 6 molecules; 0.09 eV in the final-state part alone), 0.09 eV for Cl (3%; 7 molecules; 0.03 eV in the final-state part alone), 0.05 eV for C (1%; 10 molecules; 0.03 eV in the final-state part alone), 0.03 eV for O (2%; 8 molecules; 0.05 eV in the final-state part alone) and 0.19 eV for Ta (6%; 3 molecules; 0.07 eV in the final-state part alone). In tests on a few insulators and semiconductors, a line moved by 0.03 eV on average and 0.16 at most with the holes twice as far apart, at the same coverage (21 holes, in PBEsol); by 0.03 eV on average and 0.10 at most with a thicker slab (9 holes, in PBEsol); by 0.01 eV on average and 0.08 at most with a finer k-mesh (15 holes, in PBEsol); by 0.03 eV on average and 0.13 at most with a cutoff of 600 eV and exact projectors (9 holes, in r²SCAN). Between our thin slabs of one compound, the distance of the substrate's own lines from each other varies by up to about 0.4 eV (0.7 in SrTiO₃). No shift of a surface species from a free molecule was checked against measurements, and such a one also has the error of the face's vacuum level. The lines are for this coverage, and include the field of the species in the other cells. In three PBEsol tests outside metals, a quarter of the coverage moved a line by 0.14 to 0.37 eV, or 14 to 27% of the species' change to the vacuum level. A line also depends on its structure: bonds 0.02 Å shorter moved one molecule's Hf 4f by 0.22 eV.", "doubts_on_the_structure": ["Each line's atom is described by its bonds in the structure that was used."], "substrate": {"about": "Its own lines are of a hole on one atom near the clean slab's middle, which is only 6 Å under its outermost atoms, moved by their initial-state shifts to the mean of that element's atoms there.", "binding_energy_eV": {"Ta 4f7/2": {"r²SCAN": 31.09, "HSE06": 31.19, "PBEsol": 30.48}, "O 1s": {"r²SCAN": 535.23, "HSE06": 535.32, "PBEsol": 535.34}}, "standard_deviation_of_those_atoms'_levels_in_r²SCAN_eV": {"Ta": 0.24, "O": 0.39}, "electronic_permittivity_in_the_slab's_middle_in_r²SCAN": 4.7, "change_of_the_vacuum_level_from_the_clean_face's_in_r²SCAN_eV": 0.77}, "lines": [{"line": "Al 2p3/2", "atom": "Al1", "which_is": "Al in CH3AlCl, bonded to C and Cl, and to 3 O of the surface", "atoms_like_it_with_itself": 1, "bond_lengths_ang": {"C": [1.96], "Cl": [2.21], "surface O": [1.9, 1.93, 1.97]}, "height_over_the_clean_face's_outermost_heavy_atom_ang": 0.0, "binding_energy_eV": {"r²SCAN": 78.5, "HSE06": 78.48, "PBEsol": 78.29}, "shifts": [{"from": "free AlMe2Cl's Al bonded to 2 C and Cl", "eV": {"r²SCAN": -1.96, "HSE06": -1.95, "PBEsol": -2.08}, "initial-state_part_in_r²SCAN_eV": -0.7, "final-state_part_in_r²SCAN_eV": -1.26}], "in_r²SCAN": {"bader_charge_without_and_with_the_hole_e": [2.42, 2.67], "species'_gain_of_bader_electrons_with_the_hole": 0.3, "correction_for_the_hole's_images_already_included_eV": 2.74}}, {"line": "Cl 2p3/2", "atom": "Cl2", "which_is": "Cl in CH3AlCl, bonded to Al", "atoms_like_it_with_itself": 1, "bond_lengths_ang": {"Al": [2.21]}, "hydrogen_bonds": ["accepted from O, 2.31 Å from the H"], "height_over_the_clean_face's_outermost_heavy_atom_ang": 0.2, "binding_energy_eV": {"r²SCAN": 203.07, "HSE06": 203.07, "PBEsol": 203.09}, "shifts": [{"from": "free AlMe2Cl's Cl bonded to Al", "eV": {"r²SCAN": -2.28, "HSE06": -2.26, "PBEsol": -2.28}, "initial-state_part_in_r²SCAN_eV": -1.07, "final-state_part_in_r²SCAN_eV": -1.21}], "in_r²SCAN": {"bader_charge_without_and_with_the_hole_e": [-0.82, 0.01], "species'_gain_of_bader_electrons_with_the_hole": 0.12, "correction_for_the_hole's_images_already_included_eV": 2.76}}, {"line": "C 1s", "atom": "C3", "which_is": "C in CH3AlCl, bonded to 3 H and Al", "atoms_like_it_with_itself": 1, "bond_lengths_ang": {"H": [1.09, 1.09, 1.1], "Al": [1.96]}, "height_over_the_clean_face's_outermost_heavy_atom_ang": 1.7, "binding_energy_eV": {"r²SCAN": 287.56, "HSE06": 287.64, "PBEsol": 287.68}, "shifts": [{"from": "free AlMe2Cl's C bonded to 3 H and Al", "eV": {"r²SCAN": -2.34, "HSE06": -2.31, "PBEsol": -2.32}, "initial-state_part_in_r²SCAN_eV": -1.47, "final-state_part_in_r²SCAN_eV": -0.87}], "in_r²SCAN": {"bader_charge_without_and_with_the_hole_e": [-0.73, -1.33], "species'_gain_of_bader_electrons_with_the_hole": 0.1, "correction_for_the_hole's_images_already_included_eV": 3.01}}, {"line": "O 1s", "atom": "O4", "which_is": "surface O bonded to H and Ta, and to Al of the species", "atoms_like_it_with_itself": 2, "bond_lengths_ang": {"H": [0.96], "Ta": [2.06], "species Al": [1.93]}, "height_over_the_clean_face's_outermost_heavy_atom_ang": -0.8, "binding_energy_eV": {"r²SCAN": 536.75, "HSE06": 536.76, "PBEsol": 536.73}, "shifts": [{"from": "the substrate's own line", "eV": {"r²SCAN": 1.52, "HSE06": 1.44, "PBEsol": 1.39}, "initial-state_part_in_r²SCAN_eV": 0.18, "final-state_part_in_r²SCAN_eV": 1.34}], "in_r²SCAN": {"bader_charge_without_and_with_the_hole_e": [-1.38, -0.83], "range_of_the_like_atoms'_initial-state_shifts_from_this_one_eV": [0.0, 0.16], "correction_for_the_hole's_images_already_included_eV": 2.59}}, {"line": "O 1s", "atom": "O5", "which_is": "surface O bonded to 2 Ta, and to Al of the species", "atoms_like_it_with_itself": 1, "bond_lengths_ang": {"Ta": [2.0, 2.02], "species Al": [1.9]}, "height_over_the_clean_face's_outermost_heavy_atom_ang": -1.9, "binding_energy_eV": {"r²SCAN": 535.25, "HSE06": 535.31, "PBEsol": 535.33}, "shifts": [{"from": "the substrate's own line", "eV": {"r²SCAN": 0.02, "HSE06": -0.01, "PBEsol": -0.01}, "initial-state_part_in_r²SCAN_eV": -0.37, "final-state_part_in_r²SCAN_eV": 0.39}], "in_r²SCAN": {"bader_charge_without_and_with_the_hole_e": [-1.34, -0.81], "correction_for_the_hole's_images_already_included_eV": 2.45}}], "agreement_of_the_functionals": {"shifts_whose_sign_they_agree_on": 4, "shifts_whose_sign_they_disagree_on": 0, "other_shifts_within_0.1_eV_of_zero_in_one_or_more": 1, "their_mean_span": "0.07 eV, or 4% of the shifts' mean size"}, "clean_face's_top_atoms'_binding_energies_in_r²SCAN_eV": ["O bonded to H and Ta, 1.2 Å deep: 535.55", "O bonded to H and Ta, 0.3 Å deep: 537.35", "O bonded to H and 2 Ta, 1.8 Å deep: 536.95", "O bonded to 2 Ta, 3.0 Å deep: 535.31", "O bonded to 3 Ta, 2.8 Å deep: 535.59"], "structure": {"about": "In Å, with z along the outward normal. The atoms with lines are numbered, and the rest of the species and the slab's nearest atoms follow.", "cell_ang": [[11.128, 0.0, 0.0], [-0.443, 11.412, 0.0], [0.0, 0.0, 25.0]], "atoms": ["Al1 0.00 0.00 0.00", "Cl2 1.89 -1.13 0.20", "C3 -0.94 0.18 1.71", "O4 -1.28 -1.17 -0.84", "O5 0.13 0.43 -1.85", "H -1.25 -0.79 2.11", "H -1.85 0.79 1.61", "H -0.32 0.66 2.47", "H -1.78 -1.88 -0.43", "O 0.68 1.84 -0.05", "Ta 0.88 2.27 -2.04", "Ta -1.13 -0.78 -2.86", "H 2.81 0.51 -1.14", "H 0.98 2.36 0.70", "O -0.80 2.87 -2.60", "O -2.33 0.71 -2.97", "O 0.39 -2.19 -2.78", "O 2.77 1.22 -1.82", "O -2.40 -2.09 -3.30", "O 1.57 1.95 -3.80", "O -0.41 -0.41 -4.62", "H 3.32 -4.23 -0.01", "Ta 3.04 0.69 -3.79", "O 3.47 -0.99 -3.02"]}, "run_times": ["the ground state of a slab in VASP, in PBEsol and then r²SCAN and then HSE06, with its answer to a field (107 atoms): 1,683 s on 16 vCPUs (AMD EPYC).", "a core hole of a slab in VASP, in PBEsol and then r²SCAN and then HSE06, 5 runs (107 atoms): 805 to 1,246 s each on 16 vCPUs (AMD EPYC, Intel Xeon)."]}